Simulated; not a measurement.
{"formula": "VO2", "space_group": "P4_2/mnm", "property": "Bader charges", "method": {"name": "r²SCAN+U (U = 1 eV on V), with Bader's analysis of the density", "program": "our DFT code", "known_error": "In our tests on over 100 crystals, our DFT code's and VASP's mean charges of an element differed by 0.01 e in the median, and by about 0.3 e at most, in perchlorates, where our DFT code's match a calculation with all the electrons."}, "notes": ["A Bader charge is not an oxidation state: in a salt it's usually smaller, and in an alloy it also counts how the atoms share the space.", "Our own script averages the atoms' charges, and gives any maximum of the density on a bond between two like atoms of a non-metal or metalloid to those atoms.", "The remaining notes are on the crystal's structure and ground state.", "A measured crystal that otherwise matches it is reported with a distortion to a lower symmetry, which the calculated one lacks.", "r²SCAN+U can choose the wrong magnetic order, or give one to a crystal that really has none.", "A U can give moments to a compound with one d electron that really has none, as it does the metal SrVO₃, and VO₂, whose ions really pair."], "caution": "The crystal's structure or ground state is in some doubt; see the notes after the results.", "structure": {"cell": {"a": 4.448, "c": 2.997}, "sites": [["V", "2a", 0, 0, 0], ["O", "4f", 0.2985, 0.2985, 0]], "relaxed_in": "r²SCAN+U (U = 1 eV on V)", "starting_structure": "a calculated one from the Alexandria database"}, "values": {"mean_charges_e": {"V": 2.24, "O": -1.12}, "mean_basin_volumes_Å3": {"V": 6.9, "O": 11.4}}, "ground_state": {"method": "r²SCAN+U", "program": "our DFT code", "energy_above_hull_meV_per_atom": 9, "magnetic_order": "ferromagnetic", "kind_of_order_is_decided_in_this_method": false}, "notes_on_the_results": {"notes": ["The remaining notes are on the crystal's structure and ground state.", "The crystal's relaxation began in space group Imma with 12 atoms in the primitive cell, and ended within 0.03 Å of the higher symmetry of space group P4_2/mnm.", "The crystal lies 9 meV per atom above another structure of this formula, one from our own calculations in space group P2_1/c.", "The magnetic order is undecided, since the lowest states are too close to rank with confidence.", "The gap depends on the order: in r²SCAN+U and on the same k-points, another state, with opposed spins and no net moment, has a gap that is 0.41 eV wider.", "A distortion to a lower symmetry strains the crystal by up to 0.3% and shifts atoms by up to 0.08 Å, which is averaged out in the structure that is given."]}, "run_times": {"this_property": ["Our DFT code, r²SCAN+U single point with Bader charges (48 atoms, 90 k-points, spin-polarised): 2.1 min on 16 vCPUs (AMD EPYC)."]}}